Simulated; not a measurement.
{"formula": "AgI", "space_group": "P6_3mc", "property": "band gap", "method": {"name": "HSE06, without phonons or spin–orbit coupling, but for the values that name the coupling", "program": "dft", "known_error": "In our tests on 80 compounds of Cu or Ag, HSE06 missed the measured gap by 0.35 eV on average, and was usually too narrow."}, "notes": ["The change that spin–orbit coupling makes to the gap is from HSE06 made self-consistent with it."], "structure": {"cell": {"a": 4.443, "c": 14.875}, "sites": [["Ag", "2a", 0, 0, 0], ["Ag", "2b", "1/3", "2/3", 0.1027], ["I", "2a", 0, 0, 0.1923], ["I", "2b", "1/3", "2/3", 0.9102]], "relaxed_in": "r²SCAN+rVV10", "starting_structure": "a calculated one from the Materials Project"}, "values": {"band_gap_eV": 2.53, "gap_type": "direct", "valence_top_at": "Γ", "conduction_bottom_at": "Γ", "least_direct_gap_eV": 2.53, "band_gap_with_spin_orbit_eV": 2.2, "least_direct_gap_with_spin_orbit_eV": 2.2}, "measured": ["Measured on AgI (phase not stated): band gap 2.8 eV (298 K).", "Measured on AgI (wurtzite, P63mc): band gap 2.8 eV (300 K).", "Measured on AgI (cubic): band gap 2.8 eV.", "Measured on AgI (phase not stated): band gap 2.8 eV (direct)."], "ground_state": {"method": "r²SCAN+rVV10", "program": "dft", "energy_above_hull_meV_per_atom": 0, "band_gap_eV": 1.88, "band_gap_with_spin_orbit_eV": 1.6, "magnetic_order": "none"}, "run_times": {"this_property": ["HSE06 single point with band energies (8 atoms, 50 k-points, bands at 2 k-points): 27 s on 16 vCPUs (AMD EPYC).", "HSE06 single point (8 atoms, 32 k-points): 18 s on 16 vCPUs (AMD EPYC).", "HSE06+SOC single point (8 atoms, 32 k-points): 1.8 min on 16 vCPUs (AMD EPYC).", "Together these used 40 vCPU-minutes."]}}